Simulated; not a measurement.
{"series": "dissociative adsorption, as the site's atoms change (reaction: GeCl₄(g) → GeCl₃* + Cl*; crystal: Si; face: (001)-2×1; cover of the other sites: H; site: the two atoms of one dimer)", "what_changes": "the site's atoms", "about": "These values are gathered from the members' own records, and the series may have further members that aren't given here. A pair of members is compared in the methods that have both. The methods disagree on it if two put it in opposite orders, each by more than any stated margin, and it's otherwise too close to tell if one is within that margin. Signs are counted likewise. A percentage is null where the mean size is within the margin. Agreement between methods doesn't show that they're right.", "quantities": [{"quantity": "the barrier from the lowest earlier minimum on the surface to the saddle, in eV", "methods_and_checks": ["Plane-wave PAW DFT on slabs in the DFT code, with no zero-point terms. A learned potential proposed the structures, r²SCAN+rVV10 converged them, and any other method is a single point on those. This sort of step missed our check against measurements. Against 3 measured activation energies of hydrides' and HCl's sticking on Si(001) and Ge(001), with zero-point terms added and the lowest of our mechanisms for each, r²SCAN+rVV10 was off by 0.33 eV on average (98% of their mean size), and too low in each. On the same structures the error was 0.26 eV (77%) in HSE06-D3(BJ), 0.21 eV (62%) in rev-vdW-DF2, 0.19 eV (57%) in RPBE. An apparent activation energy of sticking is only a rough measure of the saddle's energy from the gas. RPBE has no dispersion term, so can put a state that dispersion binds, as it does a large adsorbed molecule, far too high. The methods' agreement is therefore also counted without it. A value “on a cluster” is a hybrid's on the slab, corrected to the named method on a cluster that is cut from it, and so isn't independent of that hybrid's."], "members": [{"member": "at the two atoms of one dimer (bare Ge and bare Ge)", "r²SCAN+rVV10": 0.19, "HSE06-D3(BJ)": 0.2, "rev-vdW-DF2": 0.16, "RPBE": 0.26, "ωB97M-V on a cluster": 0.29}, {"member": "at the two atoms of one dimer (bare Si and bare Ge)", "r²SCAN+rVV10": 0.09, "HSE06-D3(BJ)": 0.12, "rev-vdW-DF2": 0.06, "RPBE": 0.16, "ωB97M-V on a cluster": 0.18}, {"member": "at the two atoms of one dimer (bare Si and bare Si)", "r²SCAN+rVV10": 0.09, "HSE06-D3(BJ)": 0.1, "rev-vdW-DF2": 0.04, "RPBE": 0.14, "ωB97M-V on a cluster": 0.15}], "agreement": {"margin": 0.03, "all methods but RPBE and ωB97M-V on a cluster": {"on_each_member's_sign": {"agree": 3, "disagree": 0}, "on_each_pair's_order": {"agree": 2, "disagree": 0, "too_close_to_tell": 1}}, "all methods": {"on_each_member's_sign": {"agree": 3, "disagree": 0}, "on_each_pair's_order": {"agree": 2, "disagree": 0, "too_close_to_tell": 1}}, "HSE06-D3(BJ) against r²SCAN+rVV10": {"on_each_member's_sign": {"agree": 3, "disagree": 0}, "on_each_pair's_order": {"agree": 2, "disagree": 0, "too_close_to_tell": 1}, "mean_difference": 0.0167, "mean_absolute_difference_as_percent_of_the_mean_size": 13.5, "mean_absolute_difference_in_changes_between_members_as_percent_of_their_mean_size": 20.0}, "rev-vdW-DF2 against r²SCAN+rVV10": {"on_each_member's_sign": {"agree": 3, "disagree": 0}, "on_each_pair's_order": {"agree": 2, "disagree": 0, "too_close_to_tell": 1}, "mean_difference": -0.0367, "mean_absolute_difference_as_percent_of_the_mean_size": 29.7, "mean_absolute_difference_in_changes_between_members_as_percent_of_their_mean_size": 20.0}, "RPBE against r²SCAN+rVV10": {"on_each_member's_sign": {"agree": 3, "disagree": 0}, "on_each_pair's_order": {"agree": 2, "disagree": 0, "too_close_to_tell": 1}, "mean_difference": 0.0633, "mean_absolute_difference_as_percent_of_the_mean_size": 51.4, "mean_absolute_difference_in_changes_between_members_as_percent_of_their_mean_size": 20.0}, "ωB97M-V on a cluster against r²SCAN+rVV10": {"on_each_member's_sign": {"agree": 3, "disagree": 0}, "on_each_pair's_order": {"agree": 2, "disagree": 0, "too_close_to_tell": 1}, "mean_difference": 0.0833, "mean_absolute_difference_as_percent_of_the_mean_size": 67.6, "mean_absolute_difference_in_changes_between_members_as_percent_of_their_mean_size": 40.0}}}, {"quantity": "the largest rise on the whole way from the reactants to the products, any desorption included, in eV", "methods_and_checks": ["Plane-wave PAW DFT on slabs in the DFT code, with no zero-point terms. A learned potential proposed the structures, r²SCAN+rVV10 converged them, and any other method is a single point on those. This sort of step missed our check against measurements. Against 3 measured activation energies of hydrides' and HCl's sticking on Si(001) and Ge(001), with zero-point terms added and the lowest of our mechanisms for each, r²SCAN+rVV10 was off by 0.33 eV on average (98% of their mean size), and too low in each. On the same structures the error was 0.26 eV (77%) in HSE06-D3(BJ), 0.21 eV (62%) in rev-vdW-DF2, 0.19 eV (57%) in RPBE. An apparent activation energy of sticking is only a rough measure of the saddle's energy from the gas. RPBE has no dispersion term, so can put a state that dispersion binds, as it does a large adsorbed molecule, far too high. The methods' agreement is therefore also counted without it. A value “on a cluster” is a hybrid's on the slab, corrected to the named method on a cluster that is cut from it, and so isn't independent of that hybrid's."], "members": [{"member": "at the two atoms of one dimer (bare Ge and bare Ge)", "r²SCAN+rVV10": 0.19, "HSE06-D3(BJ)": 0.2, "rev-vdW-DF2": 0.16, "RPBE": 0.47, "ωB97M-V on a cluster": 0.29}, {"member": "at the two atoms of one dimer (bare Si and bare Ge)", "r²SCAN+rVV10": 0.09, "HSE06-D3(BJ)": 0.12, "rev-vdW-DF2": 0.06, "RPBE": 0.37, "ωB97M-V on a cluster": 0.18}, {"member": "at the two atoms of one dimer (bare Si and bare Si)", "r²SCAN+rVV10": 0.09, "HSE06-D3(BJ)": 0.1, "rev-vdW-DF2": 0.04, "RPBE": 0.34, "ωB97M-V on a cluster": 0.15}], "agreement": {"margin": 0.03, "all methods but RPBE and ωB97M-V on a cluster": {"on_each_member's_sign": {"agree": 3, "disagree": 0}, "on_each_pair's_order": {"agree": 2, "disagree": 0, "too_close_to_tell": 1}}, "all methods": {"on_each_member's_sign": {"agree": 3, "disagree": 0}, "on_each_pair's_order": {"agree": 2, "disagree": 0, "too_close_to_tell": 1}}, "HSE06-D3(BJ) against r²SCAN+rVV10": {"on_each_member's_sign": {"agree": 3, "disagree": 0}, "on_each_pair's_order": {"agree": 2, "disagree": 0, "too_close_to_tell": 1}, "mean_difference": 0.0167, "mean_absolute_difference_as_percent_of_the_mean_size": 13.5, "mean_absolute_difference_in_changes_between_members_as_percent_of_their_mean_size": 20.0}, "rev-vdW-DF2 against r²SCAN+rVV10": {"on_each_member's_sign": {"agree": 3, "disagree": 0}, "on_each_pair's_order": {"agree": 2, "disagree": 0, "too_close_to_tell": 1}, "mean_difference": -0.0367, "mean_absolute_difference_as_percent_of_the_mean_size": 29.7, "mean_absolute_difference_in_changes_between_members_as_percent_of_their_mean_size": 20.0}, "RPBE against r²SCAN+rVV10": {"on_each_member's_sign": {"agree": 3, "disagree": 0}, "on_each_pair's_order": {"agree": 2, "disagree": 0, "too_close_to_tell": 1}, "mean_difference": 0.27, "mean_absolute_difference_as_percent_of_the_mean_size": 218.9, "mean_absolute_difference_in_changes_between_members_as_percent_of_their_mean_size": 30.0}, "ωB97M-V on a cluster against r²SCAN+rVV10": {"on_each_member's_sign": {"agree": 3, "disagree": 0}, "on_each_pair's_order": {"agree": 2, "disagree": 0, "too_close_to_tell": 1}, "mean_difference": 0.0833, "mean_absolute_difference_as_percent_of_the_mean_size": 67.6, "mean_absolute_difference_in_changes_between_members_as_percent_of_their_mean_size": 40.0}}}, {"quantity": "the saddle's energy from the gas, in eV", "methods_and_checks": ["Plane-wave PAW DFT on slabs in the DFT code, with no zero-point terms. A learned potential proposed the structures, r²SCAN+rVV10 converged them, and any other method is a single point on those. This sort of step missed our check against measurements. Against 3 measured activation energies of hydrides' and HCl's sticking on Si(001) and Ge(001), with zero-point terms added and the lowest of our mechanisms for each, r²SCAN+rVV10 was off by 0.33 eV on average (98% of their mean size), and too low in each. On the same structures the error was 0.26 eV (77%) in HSE06-D3(BJ), 0.21 eV (62%) in rev-vdW-DF2, 0.19 eV (57%) in RPBE. An apparent activation energy of sticking is only a rough measure of the saddle's energy from the gas. RPBE has no dispersion term, so can put a state that dispersion binds, as it does a large adsorbed molecule, far too high. The methods' agreement is therefore also counted without it. A value “on a cluster” is a hybrid's on the slab, corrected to the named method on a cluster that is cut from it, and so isn't independent of that hybrid's."], "members": [{"member": "at the two atoms of one dimer (bare Ge and bare Ge)", "r²SCAN+rVV10": -0.25, "HSE06-D3(BJ)": -0.38, "rev-vdW-DF2": -0.26, "RPBE": 0.47, "ωB97M-V on a cluster": -0.28}, {"member": "at the two atoms of one dimer (bare Si and bare Ge)", "r²SCAN+rVV10": -0.33, "HSE06-D3(BJ)": -0.46, "rev-vdW-DF2": -0.37, "RPBE": 0.37, "ωB97M-V on a cluster": -0.39}, {"member": "at the two atoms of one dimer (bare Si and bare Si)", "r²SCAN+rVV10": -0.31, "HSE06-D3(BJ)": -0.47, "rev-vdW-DF2": -0.37, "RPBE": 0.34, "ωB97M-V on a cluster": -0.4}], "agreement": {"margin": 0.03, "all methods but RPBE and ωB97M-V on a cluster": {"on_each_member's_sign": {"agree": 3, "disagree": 0}, "on_each_pair's_order": {"agree": 2, "disagree": 0, "too_close_to_tell": 1}}, "all methods": {"on_each_member's_sign": {"agree": 0, "disagree": 3}, "on_each_pair's_order": {"agree": 2, "disagree": 0, "too_close_to_tell": 1}}, "HSE06-D3(BJ) against r²SCAN+rVV10": {"on_each_member's_sign": {"agree": 3, "disagree": 0}, "on_each_pair's_order": {"agree": 2, "disagree": 0, "too_close_to_tell": 1}, "mean_difference": -0.14, "mean_absolute_difference_as_percent_of_the_mean_size": 47.2, "mean_absolute_difference_in_changes_between_members_as_percent_of_their_mean_size": 37.5}, "rev-vdW-DF2 against r²SCAN+rVV10": {"on_each_member's_sign": {"agree": 3, "disagree": 0}, "on_each_pair's_order": {"agree": 2, "disagree": 0, "too_close_to_tell": 1}, "mean_difference": -0.0367, "mean_absolute_difference_as_percent_of_the_mean_size": 12.4, "mean_absolute_difference_in_changes_between_members_as_percent_of_their_mean_size": 62.5}, "RPBE against r²SCAN+rVV10": {"on_each_member's_sign": {"agree": 0, "disagree": 3}, "on_each_pair's_order": {"agree": 2, "disagree": 0, "too_close_to_tell": 1}, "mean_difference": 0.69, "mean_absolute_difference_as_percent_of_the_mean_size": 232.6, "mean_absolute_difference_in_changes_between_members_as_percent_of_their_mean_size": 87.5}, "ωB97M-V on a cluster against r²SCAN+rVV10": {"on_each_member's_sign": {"agree": 3, "disagree": 0}, "on_each_pair's_order": {"agree": 2, "disagree": 0, "too_close_to_tell": 1}, "mean_difference": -0.06, "mean_absolute_difference_as_percent_of_the_mean_size": 20.2, "mean_absolute_difference_in_changes_between_members_as_percent_of_their_mean_size": 75.0}}}, {"quantity": "the adsorption energy, in eV", "methods_and_checks": ["Plane-wave PAW DFT on slabs in the DFT code, with no zero-point terms. A learned potential proposed the structures, r²SCAN+rVV10 converged them, and any other method is a single point on those. This sort of step missed our check against measurements. Against 3 measured activation energies of hydrides' and HCl's sticking on Si(001) and Ge(001), with zero-point terms added and the lowest of our mechanisms for each, r²SCAN+rVV10 was off by 0.33 eV on average (98% of their mean size), and too low in each. On the same structures the error was 0.26 eV (77%) in HSE06-D3(BJ), 0.21 eV (62%) in rev-vdW-DF2, 0.19 eV (57%) in RPBE. An apparent activation energy of sticking is only a rough measure of the saddle's energy from the gas. RPBE has no dispersion term, so can put a state that dispersion binds, as it does a large adsorbed molecule, far too high. The methods' agreement is therefore also counted without it. A value “on a cluster” is a hybrid's on the slab, corrected to the named method on a cluster that is cut from it, and so isn't independent of that hybrid's."], "members": [{"member": "at the two atoms of one dimer (bare Ge and bare Ge)", "r²SCAN+rVV10": -0.44, "HSE06-D3(BJ)": -0.58, "rev-vdW-DF2": -0.43, "RPBE": 0.21, "ωB97M-V on a cluster": -0.57}, {"member": "at the two atoms of one dimer (bare Si and bare Ge)", "r²SCAN+rVV10": -0.42, "HSE06-D3(BJ)": -0.59, "rev-vdW-DF2": -0.43, "RPBE": 0.2, "ωB97M-V on a cluster": -0.57}, {"member": "at the two atoms of one dimer (bare Si and bare Si)", "r²SCAN+rVV10": -0.4, "HSE06-D3(BJ)": -0.57, "rev-vdW-DF2": -0.41, "RPBE": 0.2, "ωB97M-V on a cluster": -0.54}], "agreement": {"margin": 0.03, "all methods but RPBE and ωB97M-V on a cluster": {"on_each_member's_sign": {"agree": 3, "disagree": 0}, "on_each_pair's_order": {"agree": 0, "disagree": 0, "too_close_to_tell": 3}}, "all methods": {"on_each_member's_sign": {"agree": 0, "disagree": 3}, "on_each_pair's_order": {"agree": 0, "disagree": 0, "too_close_to_tell": 3}}, "HSE06-D3(BJ) against r²SCAN+rVV10": {"on_each_member's_sign": {"agree": 3, "disagree": 0}, "on_each_pair's_order": {"agree": 0, "disagree": 0, "too_close_to_tell": 3}, "mean_difference": -0.16, "mean_absolute_difference_as_percent_of_the_mean_size": 38.1, "mean_absolute_difference_in_changes_between_members_as_percent_of_their_mean_size": null}, "rev-vdW-DF2 against r²SCAN+rVV10": {"on_each_member's_sign": {"agree": 3, "disagree": 0}, "on_each_pair's_order": {"agree": 0, "disagree": 0, "too_close_to_tell": 3}, "mean_difference": -0.00333, "mean_absolute_difference_as_percent_of_the_mean_size": 2.4, "mean_absolute_difference_in_changes_between_members_as_percent_of_their_mean_size": null}, "RPBE against r²SCAN+rVV10": {"on_each_member's_sign": {"agree": 0, "disagree": 3}, "on_each_pair's_order": {"agree": 0, "disagree": 0, "too_close_to_tell": 3}, "mean_difference": 0.623, "mean_absolute_difference_as_percent_of_the_mean_size": 148.4, "mean_absolute_difference_in_changes_between_members_as_percent_of_their_mean_size": null}, "ωB97M-V on a cluster against r²SCAN+rVV10": {"on_each_member's_sign": {"agree": 3, "disagree": 0}, "on_each_pair's_order": {"agree": 0, "disagree": 0, "too_close_to_tell": 3}, "mean_difference": -0.14, "mean_absolute_difference_as_percent_of_the_mean_size": 33.3, "mean_absolute_difference_in_changes_between_members_as_percent_of_their_mean_size": null}}}, {"quantity": "the reaction energy, in eV", "methods_and_checks": ["Plane-wave PAW DFT on slabs in the DFT code, with no zero-point terms. A learned potential proposed the structures, r²SCAN+rVV10 converged them, and any other method is a single point on those. This sort of step missed our check against measurements. Against 3 measured activation energies of hydrides' and HCl's sticking on Si(001) and Ge(001), with zero-point terms added and the lowest of our mechanisms for each, r²SCAN+rVV10 was off by 0.33 eV on average (98% of their mean size), and too low in each. On the same structures the error was 0.26 eV (77%) in HSE06-D3(BJ), 0.21 eV (62%) in rev-vdW-DF2, 0.19 eV (57%) in RPBE. An apparent activation energy of sticking is only a rough measure of the saddle's energy from the gas. RPBE has no dispersion term, so can put a state that dispersion binds, as it does a large adsorbed molecule, far too high. The methods' agreement is therefore also counted without it. A value “on a cluster” is a hybrid's on the slab, corrected to the named method on a cluster that is cut from it, and so isn't independent of that hybrid's."], "members": [{"member": "at the two atoms of one dimer (bare Ge and bare Ge)", "r²SCAN+rVV10": -2.57, "HSE06-D3(BJ)": -2.81, "rev-vdW-DF2": -2.36, "RPBE": -1.4, "ωB97M-V on a cluster": -2.74}, {"member": "at the two atoms of one dimer (bare Si and bare Ge)", "r²SCAN+rVV10": -3.07, "HSE06-D3(BJ)": -3.29, "rev-vdW-DF2": -2.87, "RPBE": -1.89, "ωB97M-V on a cluster": -3.25}, {"member": "at the two atoms of one dimer (bare Si and bare Si)", "r²SCAN+rVV10": -3.3, "HSE06-D3(BJ)": -3.53, "rev-vdW-DF2": -3.15, "RPBE": -2.17, "ωB97M-V on a cluster": -3.48}], "agreement": {"margin": 0.03, "all methods but RPBE and ωB97M-V on a cluster": {"on_each_member's_sign": {"agree": 3, "disagree": 0}, "on_each_pair's_order": {"agree": 3, "disagree": 0}}, "all methods": {"on_each_member's_sign": {"agree": 3, "disagree": 0}, "on_each_pair's_order": {"agree": 3, "disagree": 0}}, "HSE06-D3(BJ) against r²SCAN+rVV10": {"on_each_member's_sign": {"agree": 3, "disagree": 0}, "on_each_pair's_order": {"agree": 3, "disagree": 0}, "mean_difference": -0.23, "mean_absolute_difference_as_percent_of_the_mean_size": 7.7, "mean_absolute_difference_in_changes_between_members_as_percent_of_their_mean_size": 2.7}, "rev-vdW-DF2 against r²SCAN+rVV10": {"on_each_member's_sign": {"agree": 3, "disagree": 0}, "on_each_pair's_order": {"agree": 3, "disagree": 0}, "mean_difference": 0.187, "mean_absolute_difference_as_percent_of_the_mean_size": 6.3, "mean_absolute_difference_in_changes_between_members_as_percent_of_their_mean_size": 8.2}, "RPBE against r²SCAN+rVV10": {"on_each_member's_sign": {"agree": 3, "disagree": 0}, "on_each_pair's_order": {"agree": 3, "disagree": 0}, "mean_difference": 1.16, "mean_absolute_difference_as_percent_of_the_mean_size": 38.9, "mean_absolute_difference_in_changes_between_members_as_percent_of_their_mean_size": 6.8}, "ωB97M-V on a cluster against r²SCAN+rVV10": {"on_each_member's_sign": {"agree": 3, "disagree": 0}, "on_each_pair's_order": {"agree": 3, "disagree": 0}, "mean_difference": -0.177, "mean_absolute_difference_as_percent_of_the_mean_size": 5.9, "mean_absolute_difference_in_changes_between_members_as_percent_of_their_mean_size": 1.4}}}]}